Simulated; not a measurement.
{"formula": "Li2US4", "space_group": "Imma", "property": "effective masses", "method": {"name": "r²SCAN without spin–orbit coupling or phonons, as the bare bands' conductivity masses, averaged over each edge's carriers at 300 K", "program": "The DFT code and BoltzTraP2 26.3.1"}, "notes": ["A carrier's mass is the harmonic mean over directions.", "The distance to the next band is the least at one k-point, among the states within 0.1 eV of the edge.", "Values are capped at 50 mₑ. A heavier mass is only rough, and the interpolation's noise can make it far too light.", "In reality an actinide's 5f bands are much changed by spin–orbit coupling and by correlation, which are left out, so the figures for any edge that is made of them are only a rough guide.", "Coordinates of k are in the reciprocal axes of the conventional cell.", "The remaining notes are on the crystal's structure and ground state.", "With spin–orbit coupling a gap in r²SCAN is usually too narrow, so it needn't be nearer the real one than the gap without."], "caution": "Some of these results are doubtful; see the notes after them.", "structure": {"cell": {"a": 7.569, "b": 8.164, "c": 9.798}, "sites": [["Li", "4c", 0.25, 0.25, 0.25], ["Li", "4e", 0, 0.25, 0.665], ["U", "4a", 0, 0, 0], ["S", "8h", 0, 0.0303, 0.2471], ["S", "8i", 0.2189, 0.25, 0.9831]], "relaxed_in": "r²SCAN", "starting_structure": "a calculated one from the Alexandria database"}, "values": {"electron_mass_mₑ": 7.8, "electron_masses_by_direction_mₑ": {"along b": 2.9, "along a": 46, "along c": "over 50"}, "electron_density_of_states_mass_mₑ": 13, "effective_density_of_conduction_states_at_300_K_per_cm3": 1.1e+21, "conduction_bottom_at": "Γ", "distance_to_the_next_conduction_band_eV": 0.0, "hole_mass_mₑ": 1.6, "hole_masses_by_direction_mₑ": {"along b": 0.75, "along c": 2.2, "along a": 7.5}, "hole_density_of_states_mass_mₑ": 2.9, "effective_density_of_valence_states_at_300_K_per_cm3": 1.2e+20, "valence_top_at": "Γ", "distance_to_the_next_valence_band_eV": 0.0}, "ground_state": {"method": "r²SCAN", "program": "dft", "energy_above_hull_meV_per_atom": 112, "magnetic_order": "none"}, "notes_on_the_results": {"notes": ["Electrons, whose edge lies at Γ: 2.87 mₑ along b, 46.4 along a and 68 along c, with a harmonic mean of 7.80. Their density-of-states mass, with all bands and valleys, is 12.7 mₑ. At the edge's own wavevector, the next band lies 0.02 eV higher. Among the states within 0.1 eV of the edge, that vertical distance falls to zero.", "HSE06 puts the conduction bottom at zone-boundary point k = (0.5, 0, 0.5), so the electrons' masses may differ from these.", "The remaining notes are on the crystal's structure and ground state.", "At its size, the gap in r²SCAN is typically 20 to 40% too narrow, by our tests, and can be under half the real one."], "on_the_method": {"known_error": "We have no test on bands as narrow as its electrons', whose masses depend strongly on the functional, and whose real carriers often hop as small polarons."}}, "run_times": {"this_property": ["r²SCAN single point with band energies, 6 runs (14 atoms, 96 k-points): from 9 s (bands at 38 k-points) to 48 s (bands at 320 k-points) on 16 vCPUs (Intel Xeon), summing to 2.4 min.", "BoltzTraP2, band interpolation and Boltzmann transport (14 atoms, 11 bands, 638 irreducible k-points): 17 s on 4 vCPUs (AMD EPYC).", "Together these used 40 vCPU-minutes."]}}